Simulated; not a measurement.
{"formula": "Sr6P3N", "space_group": "R-3", "property": "lattice thermal conductivity", "of": {"temperature_K": 600}, "method": {"name": "the phonons' Boltzmann equation with three-phonon, four-phonon and isotope scattering, and wave-like tunnelling between branches, on forces from r²SCAN+rVV10", "program": "The DFT code, phono3py 4.13 and FourPhonon 1.3, with our own scripts for the force constants", "known_error": "In our test of r²SCAN near 300 K on 7 crystals with such strongly damped phonons, it was typically a factor of 1.4 from the measured value, and mostly too low."}, "notes": ["The crystal is taken as perfectly ordered, and any mixing of its elements on one kind of site, as in a solid solution, would usually lower the conductivity, and greatly if their masses differ widely.", "The conductivity is a mean over directions, for the perfect lattice as it is at 0 K, whether or not that survives to this temperature.", "The force constants were fitted to the forces in 70 randomly displaced supercells, with Born charges found by perturbation theory with r²SCAN.", "The strongest bonds set the cubic forces' share, which says little of a loosely held atom.", "The carriers' medians are weighted by the heat that each mode carries, and that of the free path needn't be the product of the other two. These medians follow whichever modes still carry the heat, so more scattering can raise them.", "Branches are counted from the lowest at each wavevector.", "The phonons' mesh has 375 wavevectors, and a listed mode's share of the heat is that of all its equivalent wavevectors together. The modes nearest Γ also stand for the longer waves that the mesh misses, so their shares, and those of the lowest frequencies, depend on the mesh.", "Tunnelling between branches is in the conductivity, and is left out of the shares of the heat and of the medians.", "An element's sites are numbered in the order in which the structure lists them.", "Wavevectors q are in the reciprocal axes of the conventional cell.", "The remaining notes are on the crystal's structure and ground state.", "The gap in r²SCAN+rVV10 is typically 20 to 30% too narrow, by our tests."], "caution": "Some of these results are doubtful; see the notes after them.", "structure": {"cell": {"a": 12.554, "c": 13.721}, "sites": [["Sr", "18f", 0.0308, 0.1982, 0.4008], ["Sr", "18f", 0.0307, 0.186, 0.8943], ["P", "18f", 0.0477, 0.2708, 0.1898], ["N", "3a", 0, 0, 0], ["N", "3b", 0, 0, 0.5]], "relaxed_in": "r²SCAN+rVV10", "starting_structure": "a calculated one from the Open Quantum Materials Database"}, "values": {"conductivity_W_per_m_K": 1.3, "conductivity_by_axis_W_per_m_K": {"a": 1.3, "b": 1.3, "c": 1.3}, "isotopically_pure_conductivity_W_per_m_K": 1.3, "conductivity_in_100_nm_grains_W_per_m_K": 1.1, "frequency_below_which_heat_is_carried_in_100_nm_grains_cm-1": {"50%": 38, "90%": 97}, "percent_of_heat_by_the_lowest_three_branches_in_100_nm_grains": 61, "lattice_thermal_diffusivity_mm2_per_s": 1.0, "isochoric_heat_capacity_MJ_per_m3_K": 1.31, "heat_carriers": {"median_free_path_nm": 19, "median_speed_km_per_s": 2.0, "median_lifetime_ps": 8.3, "percent_of_heat_capacity_that_carries_half_the_heat": 0.72}, "frequency_below_which_heat_is_carried_cm-1": {"50%": 33, "90%": 84}, "percent_of_heat_by_frequency_cm-1": {"0 to 20": 23, "20 to 40": 39, "40 to 60": 18, "60 to 80": 9, "80 to 100": 4, "100 to 120": 2, "over 120": 5}, "percent_of_heat_by_branch": {"1": 17, "2": 30, "3": 23, "4": 4, "5": 4, "6": 4, "7 to 60": 19}, "modes_that_carry_the_most_heat": [{"branch": 2, "at": "q = (1/5, 0, 0)", "equivalent_wavevectors": 6, "frequency_cm-1": 16, "speed_km_per_s": 2.6, "lifetime_ps": 48, "percent_of_heat": 6.8}, {"branch": 3, "at": "q = (1/5, 0, 0)", "equivalent_wavevectors": 6, "frequency_cm-1": 28, "speed_km_per_s": 4.3, "lifetime_ps": 15, "percent_of_heat": 5.8}, {"branch": 3, "at": "q = (0, 1/5, 1/5)", "equivalent_wavevectors": 6, "frequency_cm-1": 34, "speed_km_per_s": 4.2, "lifetime_ps": 14, "percent_of_heat": 4.1}, {"branch": 2, "at": "q = (1/5, 0, 1/5)", "equivalent_wavevectors": 6, "frequency_cm-1": 19, "speed_km_per_s": 2.7, "lifetime_ps": 28, "percent_of_heat": 3.4}, {"branch": 3, "at": "q = (1/5, 0, 1/5)", "equivalent_wavevectors": 6, "frequency_cm-1": 32, "speed_km_per_s": 4.0, "lifetime_ps": 13, "percent_of_heat": 3.4}, {"branch": 3, "at": "q = (0, 0, 1/5)", "equivalent_wavevectors": 2, "frequency_cm-1": 15, "speed_km_per_s": 3.2, "lifetime_ps": 41, "percent_of_heat": 2.4}, {"branch": 1, "at": "q = (1/5, 0, 0)", "equivalent_wavevectors": 6, "frequency_cm-1": 11, "speed_km_per_s": 1.9, "lifetime_ps": 26, "percent_of_heat": 2.0}, {"branch": 2, "at": "q = (0, 1/5, 1/5)", "equivalent_wavevectors": 6, "frequency_cm-1": 17, "speed_km_per_s": 2.4, "lifetime_ps": 18, "percent_of_heat": 1.7}], "heat_capacity_weighted_anharmonic_linewidth_percent_of_frequency": 5.3, "cubic_forces_at_classical_thermal_displacements_percent_of_harmonic": 25, "four_phonon_percent_of_heat_carrying_phonons_scattering": 12, "tunnelling_percent_of_conductivity": 22}, "ground_state": {"method": "r²SCAN+rVV10", "program": "dft", "energy_above_hull_meV_per_atom": 55, "magnetic_order": "none"}, "notes_on_the_results": {"notes": ["The conductivity would be 11% higher without four-phonon scattering, and 1% lower in the relaxation-time approximation.", "Our own correction for the longest sound waves, which phono3py's mesh samples poorly, gives 11% of the conductivity.", "The grains' walls are taken to scatter every phonon. The conductivity in grains includes 0.29 W/(m K) of tunnelling, which was calculated again with the walls' scattering added to the modes' widths.", "Tunnelling isn't calculated again for the mean values without four-phonon scattering and with one isotope of each element, but is held at 0.29 W/(m K).", "By the fitted force constants, the lowest optical mode at Γ is 42 cm⁻¹, with 84% of its kinetic energy on Sr (58% on Sr2 and 26% on Sr1) and 15% on P; and the lowest mode of the waves that double the cell, at q = (0, 0, 3/2), is 33 cm⁻¹, with 79% of its kinetic energy on Sr (43% on Sr1 and 36% on Sr2) and 21% on P. Under 40 cm⁻¹ the fit can be off by tens of cm⁻¹, and can hide a weak instability. A mode can be low because its atoms are heavy, so these shares needn't show which atom is held most loosely.", "At 600 K its phonons are strongly damped. Heat then also shifts their frequencies, which is left out, and can change the value by a third or more.", "A separate calculation of its harmonic spectrum, by frozen waves, found no imaginary mode at its own wavevectors."]}, "run_times": {"this_property": ["Drawing of randomly displaced supercells: 3 s on 4 vCPUs (Intel Xeon).", "r²SCAN+rVV10 single point, 74 runs: from 10 s (60 atoms, 4 k-points) to 58 s (100 atoms, 2×2×2 k-mesh) on 16 vCPUs (AMD EPYC), summing to 28 min.", "r²SCAN DFPT permittivity and Born charges with their ground state (20 atoms, 54 k-points, further k-points of its own for the field's response): 47 s on 16 vCPUs (AMD EPYC).", "phono3py and FourPhonon, phonon Boltzmann transport with three-phonon scattering and randomly sampled four-phonon processes, after a fit of force constants to given forces (20 atoms, 375 three-phonon q-points): 3.9 min on 16 vCPUs (AMD EPYC).", "Together these used 8.8 vCPU-hours."]}}